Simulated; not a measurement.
{"series": "Knocking atoms off a free monolayer of h-BN, along the normal", "what_changes": "the kicked atoms", "about": "These values are gathered from the members' own records, and the series may have further members that aren't given here. A pair of members is compared in the methods that have both. The methods disagree on it if two put it in opposite orders, each by more than any stated margin, and it's otherwise too close to tell if one is within that margin. Signs are counted likewise. A percentage is null where the mean size is within the margin. Agreement between methods doesn't show that they're right.", "quantities": [{"quantity": "the least kick that takes it off, in eV", "methods_and_checks": ["Molecular dynamics in r²SCAN in VASP, on few k-points, with each threshold found to within 3%. Where surfaces are compared, each has one site, chosen for its few bonds to the host, and beside a foreign atom if any is. It needn't be the easiest site. A group's atoms all get the same velocity, and the threshold for a recoil of just one of them could be quite different. A sample was searched again in other functionals. Three thresholds in r²SCAN were checked against electron-beam damage. A threshold's largest part is the energy to free an atom, which was checked by 24 elements' cohesive energies, without zero-point or spin–orbit terms. In r²SCAN those are a mean of 0.36 eV (6%) off, and the differences between elements 0.51 eV (25%), of which 94% have the right sign. Those differences miss the mark of 20% that was set beforehand. The three thresholds meet theirs, which counts as a pass for a compound's bare sheet, though only one of them is such a sheet."], "members": [{"member": "B from atom 0, with 3 bonds to N", "r²SCAN": 19.7}, {"member": "N from atom 26, with 3 bonds to B", "note": "Its own record lists doubts.", "r²SCAN": 20.2}]}, {"quantity": "the frozen removal energy, in eV", "methods_and_checks": ["In VASP, on few k-points. The energy to take the kicked atoms far away with every atom frozen, theirs and the slab's, as single points on the r²SCAN structure. The slab and the free atoms are each neutral, and each the lowest that a few starting spins led to. The other methods start from r²SCAN's electronic states, and only rVV10 has long-range dispersion. Nothing relaxes, so it's more than a desorption energy. It can't be measured."], "members": [{"member": "B from atom 0, with 3 bonds to N", "r²SCAN": 16.9, "r²SCAN+rVV10": 16.97, "PBEsol": 17.41, "RPBE": 15.95, "HSE06": 17.37}, {"member": "N from atom 26, with 3 bonds to B", "note": "Its own record lists doubts.", "r²SCAN": 13.19, "r²SCAN+rVV10": 13.24, "PBEsol": 13.56, "RPBE": 12.57, "HSE06": 13.44}], "agreement": {"margin": 0.1, "all methods": {"on_each_member's_sign": {"agree": 2, "disagree": 0}, "on_each_pair's_order": {"agree": 1, "disagree": 0}}, "r²SCAN+rVV10 against r²SCAN": {"on_each_member's_sign": {"agree": 2, "disagree": 0}, "on_each_pair's_order": {"agree": 1, "disagree": 0}, "mean_difference": 0.06, "mean_absolute_difference_as_percent_of_the_mean_size": 0.4, "mean_absolute_difference_in_changes_between_members_as_percent_of_their_mean_size": 0.5}, "PBEsol against r²SCAN": {"on_each_member's_sign": {"agree": 2, "disagree": 0}, "on_each_pair's_order": {"agree": 1, "disagree": 0}, "mean_difference": 0.44, "mean_absolute_difference_as_percent_of_the_mean_size": 2.9, "mean_absolute_difference_in_changes_between_members_as_percent_of_their_mean_size": 3.8}, "RPBE against r²SCAN": {"on_each_member's_sign": {"agree": 2, "disagree": 0}, "on_each_pair's_order": {"agree": 1, "disagree": 0}, "mean_difference": -0.785, "mean_absolute_difference_as_percent_of_the_mean_size": 5.2, "mean_absolute_difference_in_changes_between_members_as_percent_of_their_mean_size": 8.9}, "HSE06 against r²SCAN": {"on_each_member's_sign": {"agree": 2, "disagree": 0}, "on_each_pair's_order": {"agree": 1, "disagree": 0}, "mean_difference": 0.36, "mean_absolute_difference_as_percent_of_the_mean_size": 2.4, "mean_absolute_difference_in_changes_between_members_as_percent_of_their_mean_size": 5.9}}}]}